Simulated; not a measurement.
{"step": "HCOOH* → COOH* + H*", "covered_by": "F*, 10 in the cell, or 9.9 a nm²", "face": "Rh(111)", "about": "Part of a network of reactions for the thermal atomic layer deposition of Rh on itself. The slab was cut from the crystal at rev-vdW-DF2's lattice (a = 3.811 Å), and is 6.6 Å thick, with its lowest 50% of atoms held. In rev-vdW-DF2's tests of this slab with Cl, CO and an adatom, a finer k-mesh than the energies' moved an energy of adsorption by up to 0.01 eV (0.6%), a wider cell (where the site was the same) by 0.04 eV (2.1%), and more held layers by 0.06 eV (3.0%), where the percentages are of those energies' mean size. The clean slab has no moment in rev-vdW-DF2, but r²SCAN+rVV10 has a magnetic state that is 3 meV an atom lower, which isn't used.", "method": "Plane-wave PAW DFT in our DFT code. rev-vdW-DF2 made the structures and vibrations, from starts that learned potentials proposed, and r²SCAN+rVV10, optB88-vdW and RPBE are single points on those structures. optB88-vdW is close kin to rev-vdW-DF2, so their agreement shows little. RPBE has no dispersion, so it binds large fragments too weakly, to the slab and to each other. A star marks what is adsorbed. Energies are electronic, with no zero-point energy unless they say so. PET-MAD ran with D3 dispersion. The slab is Rh64, with its lowest 32 atoms held, in a cell of 1.01 nm² by 25 Å, with a dipole correction. Its k-mesh is 2×2 shifted for structures and 3×3 shifted for energies, which are extrapolated from a Gaussian smearing of 0.2 eV. Each energy had a search for lower electronic states. rev-vdW-DF2's also tested for a magnet, and the other methods have spin only where it found one. In a bond or a structure the slab's atoms are marked (s) and the layer's (l), and z is from the slab's highest atom under the layer alone. Atoms count as bonded within 1.22 times the sum of their covalent radii plus 0.1 Å, and hollows of different stacking aren't told apart. Wavenumbers are with the slab held still, so by the reduced mass the stretch of a bond to one of its atoms is too low, by up to about half where that atom is much the lighter. The layer is held still too, so the stretch of a heavy atom's bond to one of its light atoms can be several times too low. The layer's copies are spectators, and whatever the equation names is added to them. Every structure has that same count, which stay whole on the slab but are arranged anew, and its energy is taken against the layer alone, as its own search arranged it, which needn't be the lowest way. What is added can squeeze the spectators into the rest of a small cell, which can cost more than on a wide face at this coverage. Only a metal atom that is added, bare or in a complex, may bond to spectators, and not if one of its ligands is their like. Any other bond to one counts as another species, and so as another step. Whether such a layer would form, or last at a process's temperature, isn't tested here. Each reactant and product is at its lowest found, in a cell of its own with the whole layer.", "the_layer_alone_in_rev-vdW-DF2": {"copies_by_their_bonds": {"F to 2 Rh": 4, "F to 1 Rh": 3, "F to 3 Rh": 3}}, "search": "The learned potential PET-MAD began 18 scans and 40 guesses with the bonds half made, tried tops in 112 further arrangements of the spectators, and refined the lowest. DFT tried 3 of its lowest paths, and a lower one may exist. Moves between sites, of the spectators too, are taken to be faster than the step.", "known_errors": ["Against 15 barriers of small molecules on Ru, Rh, Ir and NiAl, derived from measurements (three are those of functionals that match molecular beams, one of them RPBE), the mean absolute error was 0.41 eV (46% of the mean size) in rev-vdW-DF2, 0.50 (55%) in r²SCAN+rVV10, 0.35 (39%) in optB88-vdW and 0.16 (18%) in RPBE. On average rev-vdW-DF2 put the 7 from the gas 0.56 eV (77%) too low, the 5 splittings on the surface 0.29 eV (31%) too low and the 3 recombinations 0.28 eV (22%) too high. In rev-vdW-DF2, 29 differences between them of over 0.2 eV (0.87 on average) were 58% off, and 86% had the right sign. So rev-vdW-DF2 missed our pass mark (0.2 eV and 25%, with differences under 50% off and 85% right in sign). RPBE met it. Trends between faces are barely tested. No measured case had a halogen, a precursor or a large ligand, or was on Mo or a silicide.", "That check is of clean faces. Among spectators only two values were checked, water's binding among O on Ru and CO's barrier to burning among O on Rh (with 0.44 of a layer, against the measured 0.5), and the mean absolute error was 0.18 eV (20% of the mean size) in rev-vdW-DF2, 0.33 (37%) in r²SCAN+rVV10, 0.18 (21%) in optB88-vdW and 0.27 (30%) in RPBE. These are too few for a pass.", "A lower arrangement may exist. A fragment that is no step's reactant has seldom had such a start.", "Of 161 random states and tops on covered faces, a search twice as long from another seed found one lower by over 0.1 eV for 29 (18%), by 1.12 eV at most, and only a higher one for 25. It found one for 1 of the 2 that had none.", "In 14 random cases with no spin in the narrower cells, VASP's r²SCAN+rVV10 gave the saddles' heights over their two ends within 0.008 eV of this program's on average (1.0% of their mean size), and 0.04 eV at worst."], "outcome": "The top is a saddle that was converged on DFT's forces, with a negative curvature along its mode. DFT relaxations from its two sides gave the structures before and after it. Those could stop at 0.05 eV/Å, so either may be a shelf and no true minimum.", "top_above_the_reactants_eV": {"covered": {"rev-vdW-DF2": 1.08, "r²SCAN+rVV10": 1.07, "optB88-vdW": 1.19, "RPBE": 1.29, "range": "0.22 eV, 19% of their mean size (0.12 eV without RPBE)"}}, "top_above_the_free_molecule_eV": {"covered": {"rev-vdW-DF2": -0.36, "r²SCAN+rVV10": -0.59, "optB88-vdW": -0.32, "RPBE": 0.72, "range": "1.31 eV, 263% of their mean size (0.27 eV without RPBE)", "signs": "differ, but only by RPBE's"}, "clean": {"rev-vdW-DF2": -0.28, "r²SCAN+rVV10": -0.53, "optB88-vdW": -0.28, "RPBE": 0.53}}, "top_above_the_products_eV": {"covered": {"rev-vdW-DF2": 0.82, "r²SCAN+rVV10": 0.81, "optB88-vdW": 0.79, "RPBE": 0.78, "range": "0.04 eV, 5% of their mean size (0.03 eV without RPBE)"}, "clean": {"rev-vdW-DF2": 1.05, "r²SCAN+rVV10": 1.15, "optB88-vdW": 1.0, "RPBE": 1.03}}, "reaction_energy_eV": {"covered": {"rev-vdW-DF2": 0.26, "r²SCAN+rVV10": 0.26, "optB88-vdW": 0.39, "RPBE": 0.52, "range": "0.26 eV, 73% of their mean size (0.13 eV without RPBE)", "signs": "agree"}}, "rise_of_the_top_from_the_clean_face_eV": {"rev-vdW-DF2": -0.08, "r²SCAN+rVV10": -0.06, "optB88-vdW": -0.04, "RPBE": 0.19, "range": "0.27 eV, of values near zero (0.04 eV without RPBE)", "signs": "differ, but only by RPBE's"}, "rates": {"about": "By transition-state theory, at kT/h over the highest in free energy of the top and the two sides, with no tunnelling, diffusion or count of equivalent paths. Where two fragments meet, a constant is per site, and is to be multiplied by both coverages. The adsorbate's atoms vibrate harmonically on a rigid slab, with imaginary modes and those under 50 cm⁻¹ raised to that, which understates the entropy of what is loosely bound. They leave out the layer's own vibrations and the entropy of its arrangements.", "°C": [200, 300, 400], "forward": {"rev-vdW-DF2_zero_point_change_to_the_top_eV": -0.12, "rev-vdW-DF2_prefactor_over_the_top_at_300_°C_per_s": "1.5e+12", "log10_rate_constant_per_s": {"rev-vdW-DF2": [2.0, 3.8, 5.0], "r²SCAN+rVV10": [2.0, 3.8, 5.1], "optB88-vdW": [0.8, 2.8, 4.2], "RPBE": [-0.3, 1.9, 3.4], "range": [2.3, 1.9, 1.7], "range_without_RPBE": [1.2, 1.0, 0.9]}}, "backward": {"rev-vdW-DF2_zero_point_change_to_the_top_eV": 0.04, "rev-vdW-DF2_prefactor_over_the_top_at_300_°C_per_s": "5.8e+12", "log10_rate_constant_per_s": {"rev-vdW-DF2": [3.6, 5.2, 6.4], "r²SCAN+rVV10": [3.7, 5.3, 6.4], "optB88-vdW": [3.9, 5.4, 6.5], "RPBE": [4.0, 5.6, 6.7], "range": [0.4, 0.4, 0.3], "range_without_RPBE": [0.3, 0.2, 0.1]}}, "from_the_gas": {"about": "Of an ideal gas that is trapped at every collision, and then either leaves or takes this step, on 15 sites a nm². It assumes a free way to where the path begins, which may be a ready hole in the layer, so the real chance may be orders of magnitude lower.", "collisions_per_site_and_s_at_10_Pa": [12000.0, 11000.0, 10000.0], "log10_chance_per_collision_if_the_way_in_is_free": {"rev-vdW-DF2": [-0.7, -1.3, -1.8], "r²SCAN+rVV10": [0.0, -0.1, -0.3], "optB88-vdW": [-1.1, -1.7, -2.1], "RPBE": [-12.2, -10.9, -9.9], "range": [12.2, 10.8, 9.6], "range_without_RPBE": [1.1, 1.6, 1.8]}}}, "in_rev-vdW-DF2": {"apart": {"HCOOH*": "O to 1 Rh", "H*": "H to 3 Rh", "COOH*": "O to 1 Rh; C to 1 Rh"}, "along_the_path": {"before": {"eV_against_the_top_on_the_structures_mesh": -0.51, "parting_C2–H3_Å": 1.1, "bonded": "O to 1 Rh"}, "top": {"eV_against_the_top_on_the_structures_mesh": 0.0, "parting_C2–H3_Å": 1.32, "bonded": "O to 1 Rh; C to 1 Rh; H to 1 Rh"}, "after": {"eV_against_the_top_on_the_structures_mesh": -0.54, "parting_C2–H3_Å": 2.21, "bonded": "O to 1 Rh; C to 1 Rh; H to 3 Rh"}}, "at_the_top": {"bonds_to_the_slab_Å": {"O1–Rh(s)": [2.17], "C2–Rh(s)": [2.18], "H3–Rh(s)": [1.68]}, "own_bonds_Å": {"O1–C2": 1.25, "C2–H3": 1.32, "C2–O4": 1.29, "O4–H5": 1.04}, "bader_charge_e": 0.17, "bader_charges_e": {"O1": -1.0, "C2": 1.51, "H3": 0.06, "O4": -1.06, "H5": 0.66}, "work_function_eV": {"the_layer_alone": 7.8, "with_it": 7.54}, "wavenumbers_cm-1": "107i 114 180 199 282 357 646 830 952 1086 1166 1385 1570 1676 2566", "to_the_nearest_spectators_Å": ["H5–F(l) 1.51", "H3–F(l) 2.35", "C2–F(l) 2.78"], "structure_Å": "O1 0.00 0.00 2.08; C2 -0.60 1.09 2.07; H3 -0.03 2.09 1.43; O4 -1.32 1.58 3.02; H5 -1.68 2.51 2.74; Rh(s) 0.45 -0.55 0.03; Rh(s) -0.86 1.75 0.01; F(l) -2.06 3.77 2.01; F(l) 1.92 3.38 1.54; F(l) -2.72 -0.68 1.80"}}, "notes": ["On the clean face, the saddle's mode hardly changes the reacting C–H distance, so it's mainly another motion, such as a turn, a slide or an approach to the slab."], "doubts": ["The barrier to getting through the layer from the gas has no estimate here, and may be what limits this step."], "run_times": ["a search for a fragment's layers with the learned potential PET-MAD (88 atoms): 1,709 s on 16 vCPUs (AMD EPYC).", "anneals by molecular dynamics, and relaxations with a learned potential, and not DFT (74 atoms): 104 s on one shared H100.", "relaxations with a learned potential, and not DFT (74 atoms): 1 s on one shared H100.", "rev-vdW-DF2 relaxation of a slab in our DFT code, 4 runs (74 atoms): 43 to 80 s each on 16 vCPUs (AMD EPYC).", "rev-vdW-DF2 single point on a slab in our DFT code, with a search for lower electronic states, 4 runs (74 to 79 atoms): 21 to 682 s each on 16 vCPUs (AMD EPYC, Intel Xeon).", "a search for a fragment's poses with the learned potential PET-MAD (69 atoms): 564 s on 16 vCPUs (AMD EPYC).", "a search for a step's saddles with the learned potential PET-MAD, 2 runs (69 to 79 atoms): 1,164 to 3,474 s each on 16 vCPUs (AMD EPYC, Intel Xeon).", "a search for a fragment's poses among spectators with the learned potential PET-MAD (79 atoms): 481 s on 16 vCPUs (AMD EPYC).", "rev-vdW-DF2 search for a saddle and its ends in our DFT code, with the learned potential PET-MAD choosing the steps (79 atoms): 1,023 s on 16 vCPUs (AMD EPYC).", "r²SCAN+rVV10 single point on a slab in our DFT code, with a search for lower electronic states, 2 runs (74 to 79 atoms): 248 to 402 s each on 16 vCPUs (Intel Xeon).", "optB88-vdW single point on a slab in our DFT code, with a search for lower electronic states, 2 runs (74 to 79 atoms): 104 to 128 s each on 16 vCPUs (Intel Xeon).", "RPBE single point on a slab in our DFT code, with a search for lower electronic states, 2 runs (74 to 79 atoms): 46 to 83 s each on 16 vCPUs (AMD EPYC, Intel Xeon).", "rev-vdW-DF2 force constants of an adsorbate by finite differences in our DFT code (79 atoms): 619 s on 16 vCPUs (Intel Xeon)."]}